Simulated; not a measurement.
{"material": "amorphous SiO₂/largely crystalline HfO₂ with an oxide layer of 75% La and 25% Dy", "family": "dipole layers between amorphous silica and largely crystalline hafnia", "design": {"dopant": "La", "codopant": "Dy", "share": 25}, "added_cations_1e14_per_cm2": {"Dy": 1.81, "La": 5.44}, "method": "Learned potentials made this structure. NEP89 quenched the two films, and PET-MAD relaxed them, and then, with every mass set to 25 u, melted the middle of the stack at 5000 K, held it at 3200 K for 4.5 ps, cooled it to 1400 K in 9 ps and then to 100 K, and relaxed it. r²SCAN in our DFT code at 500 eV (PAW, Γ point, dipole correction) then relaxed it for up to 12 steps, towards 0.12 eV/Å. Atoms tagged 0 stayed where the potentials put them, and those tagged 2 moved as one body. The undoped stacks' and crystalline oxides' values were calculated beforehand in our DFT code, with the same PAW files. A threshold shift is the vacuum step of a blank, which is the same stack with a layer of HfO₂, less this stack's. The learned potential is poor for open 4f shells, so it melted Y in place of Dy, and only the DFT relaxation tells the two apart. There Dy is trivalent, with its 4f electrons held in the core, so their levels are left out of the gap.", "check_against_measurements": "This method missed its check: for six elements, differences between mean shifts were 0.32 V off, where 0.25 was allowed and predicting no change gives 0.44. That supports a large change's direction, and not its size. The other quantities are unchecked. Measured with Dy alone, in other stacks: about −0.25 V from a 1 nm cap, of which an unknown share reached the interface (Van Elshocht et al., Journal of Vacuum Science and Technology B 27, 209, 2009).", "limits": "There is no silicon channel, gate metal or fixed charge, and the layer was put at the interface by hand. The potentials have no explicit long-range electrostatics. PET-MAD's energies favour large dipoles more than r²SCAN's do, so it probably exaggerates differences between layers. The slab's free faces can set its gap. The melt's height is fixed by an assumed volume for each oxide, which the added thickness mostly repeats.", "note": "This is one small glass. Its step scatters from glass to glass by 0.6 to 1.2 V, depending on the layer, so only the mean of many is a prediction. A state's shares are as our DFT code divides it among the atoms, and another division would give other shares.", "caution": "Some of these results are doubtful; see the notes after them.", "zero_of_the_shifts": "The blank only adds HfO₂ to HfO₂, which should shift nothing, yet its vacuum step lies 0.26 ± 0.05 V from that of the stack with no layer, for an unknown cause. So the zero of these shifts is unsure by about that much, and those from the blank were mostly more negative than the measured ones.", "threshold_shift_of_all_cells_V": {"mean": -0.62, "standard_error": 0.06, "cells": 127, "mean_from_the_stack_with_no_layer": -0.359}, "r2SCAN": {"vacuum_step_hafnia_less_silica_eV": -0.844, "slab_gap_eV": 4.47, "highest_filled_state_shares": {"O": 0.95, "Si": 0.0, "Hf": 0.05, "La": 0.0, "Dy": 0.0}, "lowest_empty_state_shares": {"O": 0.56, "Si": 0.05, "Hf": 0.15, "La": 0.2, "Dy": 0.04}, "threshold_shift_V": -0.447, "largest_force_left_eV_per_angstrom": 0.096, "dopants": {"Dy": {"effective_coordination_number": 4.68, "oxygen_bond_angstrom": 2.205, "share_of_its_oxygens_on_Si": 0.78, "share_of_its_oxygens_on_Hf": 0.22}, "La": {"effective_coordination_number": 6.03, "oxygen_bond_angstrom": 2.446, "share_of_its_oxygens_on_Si": 0.5, "share_of_its_oxygens_on_Hf": 0.53}}, "Si_O_Si_bridges": 39, "oxygens_on_one_Si": 18, "O_O_bonds": 0}, "structure_from_the_learned_potentials": {"cell_angstrom": [10.5, 10.5, 30.0], "elements": "O Si O Si O O O Si Si Si Si O O O O O O O Si O O O O O O O O Si Si O O O Si Si Si Si O O O O O Si O Si Si O O Si O O O Si Si Si O O Si O O O O O O O O O O Si Si O O Si O O O Hf Hf O O O O Hf Hf O O Hf O O O Hf Hf O Hf O O O O O O Hf Hf Hf O Hf Hf O O O O O O O O O Hf Hf Hf O O O O Hf Hf O O O Hf O O Hf O Hf Hf O Hf O O O O Hf O O O O La O La La La O O Dy O O O La O O La O O O Dy O", "tags": "00011100100010000111001100100010110000110000111000011111110011111011111012211122112222122111112111222211121111111112222122222211112121212212222211111111111111111111", "positions_angstrom": [[5.39, 8.342, 6.041], [2.246, 3.444, 6.125], [2.34, 6.485, 8.109], [3.526, 9.162, 11.023], [9.061, 5.244, 10.85], [7.387, 7.599, 13.138], [1.194, 2.421, 5.408], [0.856, 8.887, 6.624], [8.972, 4.095, 9.684], [4.861, 2.137, 6.74], [2.404, 6.354, 6.48], [0.125, 1.775, 7.733], [9.604, 9.433, 10.707], [1.341, 10.381, 6.186], [5.27, 7.155, 8.357], [6.27, 3.005, 6.752], [5.158, 4.375, 8.6], [3.64, 3.045, 10.547], [2.683, 1.803, 10.983], [5.094, 2.878, 15.017], [3.773, 2.955, 5.833], [7.704, 4.504, 8.636], [7.362, 2.234, 12.604], [0.895, 3.579, 14.224], [3.962, 6.274, 6.112], [1.108, 8.76, 8.221], [2.552, 8.237, 10.166], [6.443, 4.4, 7.604], [5.823, 9.786, 6.655], [7.312, 9.922, 6.066], [7.463, 0.323, 10.644], [1.628, 7.661, 5.885], [5.12, 1.488, 15.86], [1.218, 3.823, 15.885], [0.986, 2.712, 8.713], [5.941, 8.342, 9.212], [6.418, 5.698, 6.612], [5.719, 9.681, 8.284], [3.359, 0.317, 10.987], [3.389, 8.794, 12.581], [4.353, 1.982, 8.291], [0.433, 1.247, 6.229], [5.031, 0.62, 6.182], [8.786, 10.09, 6.619], [8.036, 0.501, 15.537], [5.069, 8.708, 10.589], [0.878, 0.006, 16.49], [1.553, 7.498, 9.123], [9.752, 8.802, 6.356], [9.444, 0.815, 5.767], [1.853, 4.984, 5.79], [1.864, 3.96, 12.943], [10.489, 5.914, 11.316], [7.246, 6.749, 14.521], [8.37, 10.324, 16.987], [2.139, 2.338, 12.459], [7.381, 1.921, 11.035], [6.09, 2.51, 10.262], [0.121, 3.906, 9.36], [8.699, 10.322, 8.234], [7.499, 8.356, 9.604], [3.846, 7.751, 15.066], [1.864, 2.354, 16.17], [0.492, 6.664, 9.964], [1.497, 1.759, 9.907], [2.088, 3.343, 7.724], [0.997, 4.716, 11.803], [8.391, 9.774, 9.742], [4.82, 3.016, 9.444], [6.346, 5.411, 14.261], [7.809, 4.41, 17.251], [5.295, 6.881, 6.755], [9.05, 4.141, 20.238], [7.796, 0.501, 24.588], [7.468, 9.251, 22.775], [4.781, 8.49, 16.739], [7.262, 0.522, 18.955], [8.95, 7.28, 20.56], [10.237, 0.506, 24.537], [4.939, 9.257, 22.579], [3.164, 9.344, 17.494], [10.45, 2.334, 20.298], [1.105, 4.001, 23.064], [2.545, 4.0, 24.59], [4.986, 7.505, 24.537], [8.942, 5.751, 24.164], [0.969, 4.037, 20.959], [7.796, 4.001, 24.592], [2.218, 2.251, 22.776], [4.749, 2.263, 20.372], [9.281, 5.73, 16.947], [0.958, 7.441, 20.927], [7.417, 3.824, 19.181], [6.122, 2.244, 18.828], [2.546, 0.5, 24.59], [0.459, 9.613, 13.773], [8.592, 7.592, 17.636], [8.487, 9.589, 19.651], [7.468, 2.252, 22.777], [3.69, 5.75, 24.165], [3.691, 9.249, 24.164], [6.355, 4.002, 23.065], [0.473, 7.567, 16.224], [10.303, 5.693, 20.499], [7.436, 7.673, 19.355], [2.218, 9.251, 22.775], [1.182, 1.947, 18.851], [5.956, 9.209, 18.579], [4.904, 10.454, 15.282], [6.801, 1.478, 16.064], [9.169, 1.562, 15.051], [6.181, 3.831, 20.905], [3.678, 0.554, 19.801], [3.503, 7.864, 20.006], [2.384, 0.84, 17.75], [1.104, 0.501, 23.064], [8.942, 2.251, 24.165], [10.237, 4.006, 24.534], [10.191, 2.258, 22.58], [6.092, 7.779, 20.906], [7.796, 7.501, 24.589], [1.106, 7.501, 23.062], [8.941, 9.251, 24.164], [2.546, 7.499, 24.588], [10.19, 9.26, 22.578], [10.189, 5.76, 22.578], [4.687, 9.344, 20.39], [3.019, 4.917, 13.478], [6.221, 0.445, 20.786], [10.041, 9.074, 17.104], [2.218, 5.75, 22.775], [10.229, 9.076, 20.536], [6.355, 7.501, 23.064], [0.494, 0.447, 20.961], [6.355, 0.5, 23.063], [8.653, 6.159, 15.058], [7.468, 5.75, 22.778], [10.237, 7.506, 24.535], [6.777, 5.8, 19.174], [3.691, 2.25, 24.166], [4.94, 2.257, 22.581], [4.986, 4.005, 24.537], [4.986, 0.502, 24.536], [4.939, 5.76, 22.58], [2.091, 7.174, 18.175], [4.374, 6.725, 17.533], [1.75, 7.675, 14.085], [4.327, 5.168, 15.461], [5.55, 9.086, 13.534], [0.611, 9.037, 18.722], [2.146, 5.091, 16.229], [0.74, 1.12, 14.62], [6.417, 7.754, 15.526], [3.686, 3.732, 19.808], [4.173, 1.546, 17.151], [4.626, 5.743, 20.222], [10.414, 6.993, 12.519], [10.232, 4.066, 16.39], [7.58, 3.435, 14.565], [7.769, 10.011, 14.302], [0.132, 5.873, 18.536], [8.64, 2.644, 10.3], [9.205, 8.876, 12.714], [8.669, 1.878, 19.308]]}, "structure_after_r2SCAN": {"cell_angstrom": [10.5, 10.5, 30.0], "elements": "O Si O Si O O O Si Si Si Si O O O O O O O Si O O O O O O O O Si Si O O O Si Si Si Si O O O O O Si O Si Si O O Si O O O Si Si Si O O Si O O O O O O O O O O Si Si O O Si O O O Hf Hf O O O O Hf Hf O O Hf O O O Hf Hf O Hf O O O O O O Hf Hf Hf O Hf Hf O O O O O O O O O Hf Hf Hf O O O O Hf Hf O O O Hf O O Hf O Hf Hf O Hf O O O O Hf O O O O La O La La La O O Dy O O O La O O La O O O Dy O", "tags": "00011100100010000111001100100010110000110000111000011111110011111011111012211122112222122111112111222211121111111112222122222211112121212212222211111111111111111111", "positions_angstrom": [[5.39, 8.342, 6.041], [2.246, 3.444, 6.125], [2.34, 6.485, 8.109], [3.554, 9.14, 11.015], [9.075, 5.176, 10.841], [7.656, 7.198, 12.979], [1.194, 2.421, 5.408], [0.856, 8.887, 6.624], [8.965, 4.052, 9.661], [4.861, 2.137, 6.74], [2.404, 6.354, 6.48], [0.125, 1.775, 7.733], [9.672, 9.33, 10.609], [1.341, 10.381, 6.186], [5.27, 7.155, 8.357], [6.27, 3.005, 6.752], [5.158, 4.375, 8.6], [3.675, 3.026, 10.539], [2.741, 1.752, 10.926], [5.292, 2.475, 14.954], [3.773, 2.955, 5.833], [7.704, 4.504, 8.636], [7.48, 2.082, 12.532], [1.047, 3.299, 14.248], [3.962, 6.274, 6.112], [1.108, 8.76, 8.221], [2.561, 8.221, 10.168], [6.443, 4.4, 7.604], [5.823, 9.786, 6.655], [7.312, 9.922, 6.066], [7.484, 0.239, 10.585], [1.628, 7.661, 5.885], [5.353, 1.055, 15.736], [1.48, 3.358, 15.904], [0.986, 2.712, 8.713], [5.941, 8.342, 9.212], [6.418, 5.698, 6.612], [5.719, 9.681, 8.284], [3.402, 0.27, 10.883], [3.459, 8.777, 12.567], [4.353, 1.982, 8.291], [0.433, 1.247, 6.229], [5.031, 0.62, 6.182], [8.786, 10.09, 6.619], [8.243, 0.084, 15.361], [5.098, 8.659, 10.597], [1.13, -0.471, 16.286], [1.553, 7.498, 9.123], [9.752, 8.802, 6.356], [9.444, 0.815, 5.767], [1.853, 4.984, 5.79], [1.885, 3.773, 12.921], [10.561, 5.729, 11.269], [7.492, 6.311, 14.332], [8.61, 9.812, 16.754], [2.236, 2.183, 12.429], [7.426, 1.831, 10.968], [6.124, 2.456, 10.232], [0.121, 3.906, 9.36], [8.699, 10.322, 8.234], [7.508, 8.308, 9.562], [4.16, 7.33, 14.817], [2.144, 1.878, 16.03], [0.556, 6.569, 9.956], [1.524, 1.756, 9.887], [2.088, 3.343, 7.724], [0.964, 4.454, 11.776], [8.424, 9.708, 9.712], [4.855, 3.002, 9.443], [6.526, 5.03, 14.052], [8.048, 3.938, 17.051], [5.295, 6.881, 6.755], [9.307, 3.604, 20.024], [8.047, -0.068, 24.382], [7.719, 8.682, 22.569], [5.072, 8.022, 16.559], [7.525, -0.016, 18.75], [9.21, 6.732, 20.364], [10.488, -0.064, 24.332], [5.191, 8.688, 22.373], [3.408, 8.821, 17.266], [10.7, 1.778, 20.106], [1.357, 3.431, 22.858], [2.796, 3.43, 24.384], [5.238, 6.936, 24.331], [9.193, 5.182, 23.958], [1.22, 3.476, 20.754], [8.047, 3.431, 24.387], [2.47, 1.681, 22.57], [5.016, 1.707, 20.168], [9.547, 5.266, 16.774], [1.226, 6.886, 20.715], [7.685, 3.276, 18.972], [6.393, 1.699, 18.631], [2.797, -0.07, 24.384], [0.586, 9.286, 13.677], [8.852, 7.093, 17.451], [8.752, 9.057, 19.454], [7.719, 1.683, 22.571], [3.942, 5.181, 23.959], [3.943, 8.68, 23.958], [6.607, 3.433, 22.859], [0.684, 7.07, 16.015], [10.564, 5.139, 20.3], [7.704, 7.135, 19.17], [2.469, 8.682, 22.57], [1.436, 1.396, 18.673], [6.22, 8.679, 18.374], [5.152, 10.048, 15.1], [7.029, 1.034, 15.956], [9.381, 1.148, 14.902], [6.449, 3.27, 20.697], [3.938, -0.009, 19.622], [3.793, 7.303, 19.806], [2.638, 0.31, 17.57], [1.356, -0.068, 22.859], [9.193, 1.682, 23.96], [10.488, 3.437, 24.328], [10.442, 1.689, 22.374], [6.356, 7.229, 20.705], [8.048, 6.931, 24.384], [1.357, 6.932, 22.856], [9.192, 8.681, 23.958], [2.797, 6.93, 24.382], [10.441, 8.691, 22.372], [10.441, 5.19, 22.373], [4.953, 8.792, 20.205], [3.006, 4.809, 13.382], [6.483, -0.109, 20.589], [10.299, 8.599, 16.903], [2.469, 5.18, 22.57], [10.491, 8.522, 20.332], [6.607, 6.932, 22.858], [0.751, -0.114, 20.762], [6.606, -0.069, 22.858], [8.857, 5.592, 14.866], [7.72, 5.181, 22.572], [10.488, 6.937, 24.329], [7.042, 5.262, 18.986], [3.942, 1.681, 23.96], [5.192, 1.687, 22.376], [5.237, 3.436, 24.331], [5.238, -0.067, 24.33], [5.191, 5.19, 22.374], [2.356, 6.671, 18.007], [4.66, 6.245, 17.283], [1.967, 7.39, 13.945], [4.526, 4.79, 15.258], [5.738, 8.646, 13.368], [0.871, 8.539, 18.512], [2.437, 4.588, 16.29], [0.947, 0.762, 14.482], [6.732, 7.329, 15.373], [3.962, 3.172, 19.597], [4.43, 1.028, 17.046], [4.912, 5.179, 20.023], [10.575, 6.776, 12.488], [10.507, 3.531, 16.464], [7.807, 3.087, 14.561], [7.911, 9.669, 14.086], [0.376, 5.429, 18.362], [8.661, 2.568, 10.201], [9.361, 8.628, 12.595], [8.932, 1.34, 19.088]]}, "notes_on_the_results": {"known_limit": "Where our DFT code holds a lanthanide's 4f shell in the core, it uses pslibrary's PAW files with an added f projector. That projector was set by agreement with VASP, so a repeat in VASP isn't wholly independent. "}, "run_times": ["melt and quench of 2 cells with the learned potential PET-MAD, 64 runs (164 atoms): 2,838 to 6,521 s each on 4 vCPUs (AMD EPYC, Intel Xeon).", "r²SCAN relaxation in our DFT code, 127 runs (164 atoms): 148 to 838 s each on 16 vCPUs (AMD EPYC, Intel Xeon).", "HSE06 single point in our DFT code, 4 runs (164 atoms): 502 to 893 s each on 16 vCPUs (AMD EPYC, Intel Xeon)."]}